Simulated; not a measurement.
{"formula": "La2MnPd4As3", "space_group": "P-4m2", "property": "magnetic ground state among collinear orders", "method": {"name": "r²SCAN", "program": "dft", "known_error": "On metals of V to Ni other than oxides and halides in our tests, it told rightly whether a magnet has a net moment or is an antiferromagnet in 82 of 96, made strong magnets' net moments 14% too large on average, and gave moments to 13 of 22 that have no magnetic order. Its competing phases and elements may have used any of our builds. Put on one zero, their energies agreed within 0.13 meV per atom in nine of ten, but about one magnetic run in fifty ended in another state."}, "notes": ["The moments are spins alone, and a site's is that within a sphere whose radius is about 0.4 of its atom's shortest bond.", "Plain r²SCAN's moments in the antiferromagnetic metals that we tested were about right where the measured ones are large, but 1 to 2 μB too high where those are about 2 μB or less. Plain r²SCAN also gives moments, small or large, to many metals that have no magnetic order."], "caution": "Some of these results are doubtful; see the notes after them.", "structure": {"cell": {"a": 4.311, "c": 10.558}, "sites": [["La", "2g", 0, 0.5, 0.2641], ["Mn", "1a", 0, 0, 0], ["Pd", "1c", 0.5, 0.5, 0.5], ["Pd", "1d", 0, 0, 0.5], ["Pd", "2g", 0, 0.5, 0.8694], ["As", "1b", 0.5, 0.5, 0], ["As", "2g", 0, 0.5, 0.6353]], "relaxed_in": "r²SCAN", "starting_structure": "a calculated one from the Alexandria database"}, "values": {"magnetic_order": "antiferromagnetic", "kind_of_order_is_decided_in_this_method": true, "net_moment_μB_per_formula_unit": 0.0, "site_moments_μB": {"Mn": [4.11, -4.11]}, "list_of_orders": [{"order": "the ground state's order (spins opposed in all of the Mn–Mn pairs at 4.29 Å and all at 10.64 Å)", "energy_meV_per_magnetic_atom": -2.2}, {"order": "parallel spins", "energy_meV_per_magnetic_atom": 0}, {"order": "spins opposed in none of the Mn–Mn pairs at 4.29 Å and all at 10.64 Å", "energy_meV_per_magnetic_atom": 0.9}, {"order": "spins opposed in all of the Mn–Mn pairs at 4.29 Å and none at 10.64 Å", "energy_meV_per_magnetic_atom": 1.4}]}, "ground_state": {"method": "r²SCAN", "program": "dft", "energy_above_hull_meV_per_atom": 87}, "notes_on_the_results": {"notes": ["By their coarse meshes of k-points, the list's energies can be several meV off.", "Spins are opposed in all of the Mn–Mn pairs at 4.31 Å and in none at 6.10 Å. The spins form alternating (111) layers, 2.9 Å apart.", "This is the lowest state found from seven collinear starts. The list's distances and energies, per Mn, are from rougher runs with fewer k-points, on the structure relaxed from parallel spins. With the two compared states relaxed and with the full k-points, this state lies 10.4 meV per Mn below parallel spins. The list leaves out further states, from +2.7 up."]}}